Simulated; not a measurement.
{"formula": "Sr2TiPt4Ga3", "space_group": "P-4m2", "property": "Bader charges", "method": {"name": "r²SCAN, with Bader's analysis of the density", "program": "our DFT code", "known_error": "In our tests on over 100 crystals, our DFT code's and VASP's mean charges of an element differed by 0.01 e in the median, and by about 0.3 e at most, in perchlorates, where our DFT code's match a calculation with all the electrons."}, "notes": ["Sites are numbered by element in the order of the structure's list, and are given only where an element's atoms differ by 0.05 e or more.", "A Bader charge is not an oxidation state: in a salt it's usually smaller, and in an alloy it also counts how the atoms share the space.", "Our own script averages the atoms' charges, and gives any maximum of the density on a bond between two like atoms of a non-metal or metalloid to those atoms.", "Electrons between the atoms, as in an electride, count as an atom's unless the density has a maximum there.", "The values leave out spin–orbit coupling."], "caution": "The crystal's structure or ground state is in some doubt; see the notes after the results.", "structure": {"cell": {"a": 4.21, "c": 11.088}, "sites": [["Sr", "2g", 0, 0.5, 0.2565], ["Ti", "1a", 0, 0, 0], ["Pt", "1c", 0.5, 0.5, 0.5], ["Pt", "1d", 0, 0, 0.5], ["Pt", "2g", 0, 0.5, 0.8628], ["Ga", "1b", 0.5, 0.5, 0], ["Ga", "2g", 0, 0.5, 0.6294]], "relaxed_in": "r²SCAN", "starting_structure": "a calculated one from the Alexandria database"}, "values": {"mean_charges_e": {"Sr": 1.4, "Ti": 1.42, "Pt": -1.32, "Ga": 0.35}, "charges_of_unlike_sites_e": {"Pt1": -0.9, "Pt2": -0.91, "Pt3": -1.73, "Ga1": 0.29, "Ga2": 0.39}, "mean_basin_volumes_Å3": {"Sr": 17.6, "Ti": 11.6, "Pt": 25.9, "Ga": 15.4}}, "ground_state": {"method": "r²SCAN", "program": "our DFT code", "energy_above_hull_meV_per_atom": 33, "magnetic_order": "antiferromagnetic"}, "notes_on_the_results": {"notes": ["The remaining notes are on the crystal's structure and ground state.", "DFT often gives a metal weak moments that the real one lacks, so this one's may not be real.", "Spin–orbit coupling takes the ground state's density of states at the Fermi level from 0.42 to 0.51 per eV per atom.", "Spin–orbit coupling takes the ground state's largest spin moment from 0.30 to 0.19 μB."]}, "run_times": {"this_property": ["Our DFT code, r²SCAN single point with Bader charges (20 atoms, 243 k-points, spin-polarised): 2.3 min on 16 vCPUs (AMD EPYC)."]}}